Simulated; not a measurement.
{"material": "amorphous Si₆₄N₂₆C₁₀ at 2.445 g/cm³", "nominal_atomic_percent": {"C": 10.0, "N": 26.0, "Si": 64.0}, "how_its_cells_were_made": "Learned potentials (NEPs) cooled 6 melts of about 100 atoms (starting temperature 3300 to 4200 K) at 7.3 to 33 K/ps, at the stated density. Of several coolings of each, the amorphous one of lowest energy was annealed by the learned potential PET-MAD. The amorphous ones were 2 from NEP89 and 4 from the NEP fitted to PBEsol. VASP, in r²SCAN+rVV10 without spin, then relaxed each glass's atoms at 0 K. Springs hindered gas molecules from forming while it was hot. The density is an input. So fast a quench leaves far more dangling bonds than a real film has, and the composition may really crystallise or unmix.", "cell": "Number 4 of 6. One cell's values scatter about the glass's.", "atoms_in_the_cell": {"C": 10, "N": 26, "Si": 64}, "structure": {"method": "A learned potential's quench, last relaxed in r²SCAN+rVV10 by our DFT code.", "cubic_cell_side_angstrom": 11.572, "positions_angstrom": {"C": [[0.41, 8.69, 1.56], [11.28, 3.71, 3.69], [9.85, 9.03, 9.38], [4.27, 2.87, 10.19], [0.36, 7.11, 6.31], [10.91, 0.85, 5.45], [3.22, 7.65, 2.33], [2.1, 1.24, 0.55], [10.31, 5.95, 1.54], [11.24, 0.2, 8.66]], "N": [[11.43, 11.02, 11.47], [0.63, 9.1, 4.54], [5.02, 7.16, 5.03], [9.13, 7.09, 7.03], [2.73, 11.21, 9.44], [10.33, 4.55, 6.92], [4.8, 0.29, 11.25], [8.51, 2.73, 5.99], [9.43, 1.77, 3.43], [0.13, 11.5, 2.66], [0.97, 9.13, 9.97], [9.24, 2.51, 8.7], [5.23, 9.41, 1.24], [8.87, 0.21, 10.41], [0.8, 6.5, 3.34], [10.26, 9.75, 6.67], [10.87, 2.16, 1.04], [6.59, 1.33, 9.18], [7.71, 4.86, 8.13], [1.47, 9.8, 7.21], [2.7, 10.34, 3.12], [1.43, 6.06, 0.48], [2.64, 10.04, 0.42], [8.57, 0.28, 7.4], [9.78, 6.05, 4.48], [7.13, 2.0, 0.15]], "Si": [[4.48, 4.8, 9.78], [10.95, 2.19, 9.09], [8.19, 6.31, 3.72], [10.53, 3.14, 11.19], [8.27, 10.84, 2.78], [1.54, 3.08, 3.67], [5.13, 3.73, 4.84], [9.22, 7.94, 10.76], [7.5, 6.39, 7.23], [6.89, 7.2, 10.67], [8.14, 8.41, 2.58], [5.9, 10.53, 0.01], [10.15, 7.89, 1.39], [7.54, 1.12, 6.17], [6.33, 5.9, 5.13], [1.47, 7.17, 1.87], [9.12, 8.77, 7.6], [3.07, 2.02, 2.09], [10.26, 11.49, 7.01], [3.43, 4.72, 3.68], [8.87, 3.68, 7.45], [6.92, 4.96, 9.75], [0.94, 9.96, 3.02], [10.26, 0.24, 3.66], [11.46, 7.84, 9.53], [8.28, 1.06, 8.97], [4.77, 1.32, 3.89], [1.25, 10.53, 8.8], [0.24, 4.08, 7.81], [4.66, 7.99, 6.56], [0.98, 9.65, 0.06], [3.8, 2.43, 8.37], [1.97, 2.72, 6.93], [5.76, 9.13, 9.67], [10.29, 6.18, 6.15], [0.32, 0.73, 1.04], [6.16, 7.84, 1.31], [3.08, 11.52, 11.16], [5.58, 0.95, 7.78], [6.59, 11.35, 4.4], [0.21, 9.06, 6.23], [5.71, 1.7, 10.65], [6.73, 8.63, 7.65], [3.49, 6.98, 4.16], [11.36, 5.55, 0.03], [2.95, 5.25, 0.07], [1.12, 6.39, 7.94], [3.16, 9.87, 6.56], [1.25, 1.24, 5.24], [2.95, 2.93, 0.0], [9.96, 2.48, 4.95], [3.58, 6.16, 7.91], [8.71, 4.85, 1.76], [7.86, 0.33, 0.36], [1.28, 7.42, 4.72], [4.32, 6.18, 1.77], [10.97, 5.52, 3.31], [3.54, 9.42, 1.81], [10.33, 10.89, 10.08], [3.84, 4.11, 6.71], [10.12, 2.95, 2.41], [4.17, 10.64, 8.52], [3.05, 11.3, 4.6], [8.04, 3.54, 11.42]]}}, "density": {"method": "It's an input.", "g_per_cm3": 2.45}, "pressure": {"method": "The static pressure at that density, in r²SCAN+rVV10 by our DFT code.", "known_error": "It was within 1.5 GPa of VASP's in 19 films. It depends on the quench, and isn't a prediction of a deposited film's stress.", "gpa": -7.4}, "thermal_conductivity": {"method": "Calculated by the harmonic theory of Allen and Feldman, in r²SCAN+rVV10 without spin, by our plane-wave PAW DFT code. That relaxed the cell's atoms again at its volume, to 0.003 eV/Å, and found its force constants by perturbation theory, at 500 eV and the k-point (¼, ¼, ¼). They were interpolated to 4×4×4 wavevectors. The long-ranged forces of the Born charges are left out in this cell, where the filled and empty levels at that k-point, which may be a defect's, lie within 0.5 eV, and the levels there are smeared by 0.05 eV. A mode's diffusivity sums its couplings to the others by the heat flux, and we gave that sum's delta function a Gaussian's standard deviation of 1.4 meV, which is four spacings of the lower half of the modes. The modes have Bose–Einstein statistics, and the structure is frozen at every temperature. Anharmonicity, the long free paths of sound waves, any electrons' heat and a film's interfaces are left out.", "known_error": "It failed its check, and can read far too low. For 17 films of silicon nitride, silicon and carbon at room temperature, it gave a median 0.7 of the measured value, and 0.4 to 1.0 for eight in ten. It told them apart no better than one constant does. Hydrogenated silicon came out at a third of the measured value, and a bulk diamond-like carbon at under a tenth. Three carbon films read 0.8 to 1.5 at room temperature, and 0.4 to 0.9 at 100 K.", "cautions": ["Some of these results are doubtful; see the notes after them."], "at_300_k_w_per_m_k": 0.881, "along_x_y_and_z_at_300_k_w_per_m_k": [0.863, 0.908, 0.871], "by_temperature_w_per_m_k": {"100 K": 0.431, "150 K": 0.624, "200 K": 0.747, "250 K": 0.827, "300 K": 0.881, "400 K": 0.944, "500 K": 0.979, "600 K": 0.999}, "notes_on_the_results": {"cautions": ["In this cell, halving or doubling the Gaussian changes the value at 100 K by 16%."]}}, "run_times": ["r²SCAN+rVV10 relaxation, perturbation theory and Allen–Feldman sums in our DFT code (100 atoms): 561 s on 16 vCPUs (AMD EPYC)."]}